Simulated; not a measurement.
{"formula": "KPb2Cl5", "space_group": "P2_1/c", "property": "the gap and the moments in a hybrid functional", "method": {"name": "a hybrid functional, starting from the crystal as relaxed in r²SCAN+rVV10", "program": "dft", "settings": {"hybrid": "r2SCAN0"}, "run_in": "r²SCAN0", "as_run": ["The DFT code calculated the crystal as relaxed in r²SCAN+rVV10, with no atom moved, in r²SCAN0, which has 25% exact exchange at every range, with the rest of exchange and correlation from r²SCAN."], "in_general": "Bands and any moments are made self-consistent in the hybrid from the ground state's magnetic order, with atoms held and without spin–orbit coupling. The less a crystal screens, the more exact exchange it needs. In our tests against 125 nonmagnetic solids' measured gaps, HSE06 was mostly nearer where PBE0 gave under 5 eV, which averaged 0.5 too wide. PBE0 was nearer above. Beyond 6.5 eV both fell short. The DFT code gives the levels and the moments, and our own scripts find the band edges among them.", "caveats": ["Spin–orbit coupling, which is left out, may narrow this gap. In our tests on 186 insulators with lead, pooled over methods from PBE and r²SCAN to hybrids and G₀W₀, it took 0.3 eV off the gap in the median, and up to 1.4."]}, "notes": ["The DFT code calculated the crystal as relaxed in r²SCAN+rVV10, with no atom moved, in r²SCAN0, which has 25% exact exchange at every range, with the rest of exchange and correlation from r²SCAN."], "values": {"band_gap_by_r²SCAN0_in_eV": 5.59}, "structure": {"cell": {"a": 8.81, "b": 7.871, "c": 12.409, "beta": 89.98}, "sites": [["K", "4e", 0.0088, 0.0513, 0.3302], ["Pb", "4e", 0.2449, 0.5689, 0.4931], ["Pb", "4e", 0.5065, 0.0124, 0.3248], ["Cl", "4e", 0.0422, 0.1786, 0.0843], ["Cl", "4e", 0.2638, 0.6891, 0.7222], ["Cl", "4e", 0.2702, 0.156, 0.8113], ["Cl", "4e", 0.2747, 0.5386, 0.9988], ["Cl", "4e", 0.4571, 0.1671, 0.0978]], "relaxed_in": "r²SCAN+rVV10", "starting_structure": "a measured one from the Crystallography Open Database"}, "notes_on_the_results": {"notes": ["Band gap (r²SCAN0): 5.59 eV, indirect, from Γ to a point near k = (0.06, 0.39, 0.33). The least direct gap is 5.72 eV, at a point near k = (0.12, 0.21, 0.14). Spin–orbit coupling, which is left out, may narrow this gap. In our tests on 186 insulators with lead, pooled over methods from PBE and r²SCAN to hybrids and G₀W₀, it took 0.3 eV off the gap in the median, and up to 1.4. r²SCAN+rVV10's own gap is 4.03 eV, and its least direct gap is 4.16 eV. Here k is in the reciprocal axes of the conventional cell."]}, "run_times": {"this_calculation": ["r²SCAN0 single point with band energies (32 atoms, 8 k-points, bands at 6 k-points): 4.0 min on 32 vCPUs (Intel Xeon)."]}}